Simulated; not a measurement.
{"molecule": "SbH2(NHMe)", "what": "The cross section and rate for the ionisation of dihydrido(methylamido)antimony by electrons, with its polarisability, in the gas", "formula": "CH6NSb", "ligands": {"NHMe": "methylamido"}, "about": "Each species is calculated as one molecule in vacuum, in its lowest form found. Molecules are chosen to fill series, and some have never been made.", "series": ["The ions of MH2(NHMe), in the gas", "The ions of Sb(NHMe)X2, in the gas", "The ions of SbH2X, in the gas", "The ions of SbH₃₋ₙ(NHMe)ₙ, in the gas"], "method": {"structure": "The lowest form found of the neutral, a singlet, from starts that the learned potential OrbMol-v2 proposed. It was relaxed in ωB97X-D3(BJ), in PySCF.", "cross_section": "The binary-encounter-Bethe (BEB) model of Kim and Rudd (Phys. Rev. A 50, 3954), a formula with no fitted constant, on the binding and kinetic energies of Hartree–Fock orbitals from PySCF 2.15.1. Those are in def2-TZVP. The level with the largest share (86%) of the orbital that ωB97X-D3(BJ)'s ion lacks is moved to ωB97M-V's vertical ionisation energy, as is any that lies above that, and the others keep Hartree–Fock's energies, which are often too deep. The rates depend strongly on those levels, so they're rougher than the peak. It's the total over all the ions that a collision gives, but leaves out excitation followed by autoionisation. Orbitals of like energies are listed together. Atoms beyond Ne have that basis uncontracted, and SBKJC core potentials, after Huo and Kim (Chem. Phys. Lett. 319, 576). Ionisation from those cores is left out.", "on_G₀W₀'s_levels": "The same sum, on ωB97X-D3(BJ)'s orbitals in that basis, with their binding energies from PySCF's G₀W₀ (density-fitted, by analytic continuation), and with no level moved. Each estimates a band of the photoelectron spectrum, without spin–orbit coupling, though beyond about 20 eV a real band often breaks up into satellites. Levels that DFT puts deeper than 40 eV only keep DFT's energies, and are marked so. A level's make-up is Löwdin's, in the free atoms' orbitals.", "dipole_and_polarisability": "ωB97M-V without its VV10 term, in PySCF, with all electrons in x2c-TZVPPall and diffuse functions. The polarisability is the electronic part alone, from the dipole in small static fields."}, "checks_against_measurements": ["On 13 measured peak cross sections of main-group molecules (etchants, CO2 and halides of Si, Ga, Ge and Sn), BEB on Hartree–Fock's levels is off by a mean of 1.54 Å² (20.6%), and it misses the limits that were set beforehand (20% in values, 50% in their differences, and 85% of those with the right sign). Its mean signed error is -9.8%, and its largest is 3.71 Å². Its differences between related molecules are 38% off, and 10 of the 11 that are clearly not zero have the right sign. On those 13, BEB on G₀W₀'s levels is off by 22.7%, and misses the limits too. On 7 more (alcohols, oxides of nitrogen and C2H2), which are too few to judge, the two are off by 12.5% and 20.6%, or 16.1% and 19.5% with a rough value for SiMe4.", "The rates, and the cross sections away from the peak, aren't checked.", "On 240 measured photoelectron bands up to 20 eV, of 50 small closed-shell molecules with no metal (matched in order), G₀W₀ is off by a mean of 0.24 eV (1.6%) and at most 1.0 eV, which passes the limit of 3% that was set beforehand. On 58 measured first bands of closed shells, many with heavy atoms, G₀W₀ is off by a mean of 0.15 eV (1.3%) and at most 0.5 eV, which passes the limit of 3% that was set beforehand. Radicals' aren't checked.", "On 16 measured polarisabilities (of hydrides, halides, three metallocenes and OsO4), ωB97M-V is off by a mean of 0.31 Å³ (3.6%), which passes the limit of 6% that was set beforehand, as do its trends. It had no case like this one, so this counts as unchecked."], "vertical_ionisation_energy_eV": {"ωB97M-V": 8.87, "PBE0-D3(BJ)": 8.74, "r²SCAN-D4": 8.66, "B2GP-PLYP-D3(BJ)": 8.88, "CCSD(T)": 8.97}, "Hartree–Fock_orbitals_[binding_eV,kinetic_eV,electrons]": [[9.5, 15.1, 2], [10.1, 37.4, 2, "moved to the ionisation energy"], [12.5, 17.1, 2], [13.2, 28.6, 2], [15.1, 31.6, 2], [15.9, 26.2, 2], [17.0, 31.3, 2], [20.1, 15.0, 2], [24.3, 36.7, 2], [31.5, 46.2, 2], [306.0, 436.0, 2], [422.9, 601.9, 2]], "BEB_cross_section_Å²": {"10 eV": 0.28, "12 eV": 1.05, "15 eV": 2.43, "20 eV": 4.87, "30 eV": 8.18, "50 eV": 10.5, "70 eV": 10.7, "100 eV": 10.2, "200 eV": 7.74, "500 eV": 4.4, "1000 eV": 2.63}, "its_peak": {"eV": 64, "Å²": 10.8}, "BEB_rate_coefficient_for_Maxwellian_electrons_m³_per_s": {"kT = 2 eV": {"value": 5e-16, "with_the_methods'_highest_and_lowest_ionisation_energies": [4.9e-16, 5.4e-16]}, "kT = 3 eV": {"value": 3.4e-15, "with_the_methods'_highest_and_lowest_ionisation_energies": [3.3e-15, 3.5e-15]}, "kT = 5 eV": {"value": 1.9e-14, "with_the_methods'_highest_and_lowest_ionisation_energies": [1.9e-14, 1.9e-14]}, "kT = 10 eV": {"value": 8.6e-14, "with_the_methods'_highest_and_lowest_ionisation_energies": [8.5e-14, 8.7e-14]}}, "on_G₀W₀'s_levels": {"G₀W₀_levels_[binding_eV,kinetic_eV,electrons,make-up]": [[9.1, 38.9, 2, "71% N 2p"], [9.6, 16.6, 2, "58% Sb 5p"], [12.0, 18.5, 2, "50% H 1s, 33% Sb 5p"], [12.5, 27.1, 2, "36% H 1s, 24% N 2p"], [14.2, 32.1, 2, "36% C 2p, 28% N 2p"], [14.9, 26.3, 2, "50% C 2p, 30% H 1s"], [15.9, 32.4, 2, "35% N 2p, 31% C 2p"], [18.4, 15.6, 2, "46% Sb 5s, 27% H 1s"], [21.7, 36.8, 2, "33% H 1s, 32% C 2s"], [27.0, 46.6, 2, "49% N 2s"], [280.0, 435.5, 2, "99% C 1s", "DFT's"], [391.7, 601.5, 2, "100% N 1s", "DFT's"]], "BEB_cross_section_Å²": {"10 eV": 0.204, "12 eV": 0.923, "15 eV": 2.46, "20 eV": 5.16, "30 eV": 8.7, "50 eV": 11.1, "70 eV": 11.4, "100 eV": 10.7, "200 eV": 8.15, "500 eV": 4.63, "1000 eV": 2.76}, "its_peak": {"eV": 64, "Å²": 11.4}, "BEB_rate_coefficient_for_Maxwellian_electrons_m³_per_s": {"kT = 2 eV": 4.7e-16, "kT = 3 eV": 3.4e-15, "kT = 5 eV": 1.9e-14, "kT = 10 eV": 9e-14}, "agreement": "Its first level, at 9.15 eV, is 3% above ωB97M-V's vertical ionisation energy. Its peak is 6% above that on Hartree–Fock's levels, and its rate at kT = 3 eV is 1% below theirs."}, "in_ωB97M-V": {"dipole_moment_D": 0.83, "mean_polarisability_Å³": 9.82}, "atoms_in_ωB97X-D3(BJ)_Å": "Sb 0.000 0.000 0.000; H -1.105 0.490 1.201; H 1.309 0.567 0.956; C -0.033 2.961 -0.478; N -0.274 1.666 -1.102; H -0.283 3.768 -1.173; H 1.003 3.105 -0.137; H -0.683 3.063 0.395; H 0.176 1.595 -2.004", "run_times": ["ωB97X-D3(BJ) relaxations of a neutral species, with its vibrations, and its single points in four functionals and with spin–orbit coupling, and its ions at that structure, its Hartree–Fock orbitals and its dipole in small fields, in PySCF (9 atoms): 363 s on 4 vCPUs (AMD EPYC).", "ωB97X-D3(BJ) single points of a neutral and its cation, with the neutral's Hartree–Fock orbitals and G0W0 levels, in PySCF (9 atoms): 26 s on 4 vCPUs (AMD EPYC)."]}